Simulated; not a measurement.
{"formula": "KLiNpBr6", "space_group": "P-31c", "property": "effective masses", "method": {"name": "r²SCAN+rVV10 without spin–orbit coupling or phonons, as the bare bands' conductivity masses, averaged over each edge's carriers at 300 K", "program": "The DFT code and BoltzTraP2 26.3.1"}, "notes": ["A carrier's mass is the harmonic mean over directions.", "The distance to the next band is the least at one k-point, among the states within 0.1 eV of the edge.", "The masses are averaged over magnetic domains.", "The moments are held in their order, which a real crystal may have lost at 300 K. Another order, even of nearly the same energy, can halve or double a heavy mass.", "Values are capped at 50 mₑ. A heavier mass is only rough, and the interpolation's noise can make it far too light.", "In reality an actinide's 5f bands are much changed by spin–orbit coupling and by correlation, which are left out, so the figures for any edge that is made of them are only a rough guide.", "The remaining notes are on the crystal's structure and ground state.", "A partly filled 5f shell has several states in r²SCAN, and a calculation can end in one that is up to 0.1 eV per atom above the lowest, with another gap and another ranking of the magnetic orders.", "The ground state's moments on neptunium are the spins alone, without the orbital moments that spin–orbit coupling brings. The real moments on neptunium, and their order, may be quite different, or they may vanish.", "r²SCAN puts the filled 5f levels of neptunium too high and the empty ones too low, so the real gap may be much wider than r²SCAN's, as it was by 1.5 to 2 eV in our tests of three dioxides.", "With spin–orbit coupling a gap in r²SCAN+rVV10 is usually too narrow, so it needn't be nearer the real one than the gap without.", "r²SCAN+rVV10 can choose the wrong magnetic order, or give one to a crystal that really has none."], "caution": "Some of these results are doubtful; see the notes after them.", "values": {"electron_mass_mₑ": 47, "electron_masses_by_direction_mₑ": {"in the ab plane": 36, "along c": "over 50"}, "electron_density_of_states_mass_mₑ": 18, "effective_density_of_conduction_states_at_300_K_per_cm3": 2e+21, "distance_to_the_next_conduction_band_of_its_spin_eV": 0.0, "hole_mass_mₑ": "over 50", "hole_masses_by_direction_mₑ": {"in the ab plane": "over 50", "along c": "over 50"}, "hole_density_of_states_mass_mₑ": 17, "effective_density_of_valence_states_at_300_K_per_cm3": 1.7e+21, "distance_to_the_next_valence_band_of_its_spin_eV": 0.0}, "structure": {"cell": {"a": 7.083, "c": 13.866}, "sites": [["K", "2b", 0, 0, 0], ["Li", "2c", "1/3", "2/3", 0.25], ["Np", "2d", "2/3", "1/3", 0.25], ["Br", "12i", -0.0029, 0.3661, 0.6355]], "relaxed_in": "r²SCAN+rVV10", "starting_structure": "a calculated one from the Alexandria database"}, "ground_state": {"method": "r²SCAN+rVV10", "program": "dft", "energy_above_hull_meV_per_atom": 23, "magnetic_order": "antiferromagnetic", "kind_of_order_is_decided_in_this_method": false}, "notes_on_the_results": {"notes": ["Electrons: 36.0 mₑ in the ab plane and 120 along c, with a harmonic mean of 46.9. Their density-of-states mass, with all bands and valleys, is 18.4 mₑ. At the edge's own wavevector, the next band of its spin lies 0.01 eV higher. Among the states within 0.1 eV of the edge, that vertical distance falls to zero.", "Holes: 67 mₑ in the ab plane and 66 along c, with a harmonic mean of 67. Their density-of-states mass, with all bands and valleys, is 16.6 mₑ. At the edge's own wavevector, the next band of its spin lies 0.01 eV lower. Among the states within 0.1 eV of the edge, that vertical distance falls to zero.", "The gap of these bands, 1.73 eV, is well under HSE06's, 3.18, so their edges may be other states than the real ones, or have other shapes.", "The magnetic cell is twice as large as the crystal's primitive cell. That folds the bands, so the next band can be the same one, brought from another wavevector.", "The interpolation failed our checks on a uniform k-mesh of 48 points, so these masses are from one of 128, with any finer points near the band edges.", "The remaining notes are on the crystal's structure and ground state.", "The magnetic order is undecided, since the states that were compared may fill their orbitals differently.", "The ground state's band edges weren't searched for again with spin–orbit coupling, so its gap with that may be too wide."], "on_the_method": {"known_error": "We have no test on magnets or on bands as narrow as its electrons' and holes', whose masses depend strongly on the functional, and whose real carriers often hop as small polarons."}}, "run_times": {"this_property": ["r²SCAN+rVV10 single point with band energies, 15 runs (36 atoms, 40 k-points, spin-polarised): from 12 min (bands at 171 k-points) to 38 min (bands at 160 k-points) on 16 vCPUs, summing to 5.9 h.", "BoltzTraP2, band interpolation and Boltzmann transport, 2 runs (36 atoms, 28 bands): 4 s (369 irreducible k-points) and 5 s (58 irreducible k-points) on 4 vCPUs (Intel Xeon).", "Together these used 94 vCPU-hours."]}}